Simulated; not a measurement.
{"formula": "Cs2HgZn3F12", "space_group": "C2/m", "property": "altermagnetism and spin splitting", "method": {"name": "r²SCAN", "program": "dft", "known_error": "Its classing of a given order agreed with a second analysis for all 137 antiferromagnets in our tests, so it is as sure as the calculated order and structure."}, "notes": ["These values belong to the calculated collinear order, which may well not be the real one, and another order would have others.", "In the calculated order, spins are opposed in all of the Hg–Hg pairs at 7.36 Å and in none at 7.39 Å. The real crystal's pattern can be another.", "The values leave out spin–orbit coupling.", "The remaining notes are on the crystal's structure and ground state.", "Without a U, r²SCAN can turn an insulating oxide or halide with moments into a metal.", "r²SCAN can give a metal moments that are too large, or that the real one lacks, and can choose the wrong order."], "caution": "The crystal's structure or ground state is in some doubt; see the notes after the results.", "structure": {"cell": {"a": 12.735, "b": 7.389, "c": 7.521, "beta": 124.08}, "sites": [["Cs", "4i", 0.3958, 0, 0.1643], ["Hg", "2a", 0, 0, 0], ["Zn", "2c", 0, 0, 0.5], ["Zn", "4f", 0.25, 0.25, 0.5], ["F", "4i", 0.0854, 0, 0.8307], ["F", "4i", 0.3015, 0, 0.5123], ["F", "8j", 0.1161, 0.19, 0.5436], ["F", "8j", 0.1262, 0.2315, 0.1822]], "relaxed_in": "r²SCAN", "starting_structure": "a calculated one from the Alexandria database"}, "values": {"is_altermagnet": false, "largest_spin_moment_within_a_sphere_μB": 0.31}, "ground_state": {"method": "r²SCAN", "program": "dft", "energy_above_hull_meV_per_atom": 5, "magnetic_order": "antiferromagnetic", "kind_of_order_is_decided_in_this_method": false}, "notes_on_the_results": {"notes": ["It isn't an altermagnet, since a translation takes one spin's atoms to the other's, which makes the two spins' bands the same at every k-point. None of the orders that were searched is one.", "The remaining notes are on the crystal's structure and ground state.", "The crystal's relaxation began in space group R-3m with 18 atoms in the primitive cell, and didn't keep that symmetry.", "The magnetic order is undecided, since the lowest states are too close to rank with confidence.", "Against the structure on which the magnetic orders were first compared, the lowest one's relaxation shifts atoms by up to 0.14 Å.", "The ground state's Fermi level lies about 0.4 eV below a gap of about 4.0 eV, with 4 holes between them for every 36 atoms."]}}